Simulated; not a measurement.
{"step": "CH3CHCH2* → CH3CHCH* + H*", "face": "D0₂₃-ZrAl₃(110)", "about": "Part of a network of reactions for the thermal atomic layer deposition of ZrAl3 on itself. The slab was cut from the crystal at rev-vdW-DF2's lattice (a = 4.007, c = 17.296 Å), and is 8.6 Å thick, with its lowest 57% of atoms held and Al outermost. In rev-vdW-DF2 it had the lowest surface energy of 26 endings of 5 low-index faces that aren't polar, each in its smallest cell, at chemical potentials midway between those of the film's equilibria with its two neighbouring solids. In rev-vdW-DF2's tests of this slab with Cl, CO and an adatom, a finer k-mesh than the energies' moved an energy of adsorption by up to 0.03 eV (1.9%), a wider cell (where the site was the same) by 0.01 eV (0.7%), and more held layers by 0.05 eV (3.6%), where the percentages are of those energies' mean size. The film is taken to be this form of the crystal, though it may grow in another, or be amorphous.", "method": "Plane-wave PAW DFT in our DFT code. rev-vdW-DF2 made the structures and vibrations, from starts that learned potentials proposed, and r²SCAN+rVV10, optB88-vdW and RPBE are single points on those structures. optB88-vdW is close kin to rev-vdW-DF2, so their agreement shows little, and RPBE has no dispersion, so it binds large fragments too weakly. A star marks what is adsorbed. Each fragment is alone in its cell on a clean face, where a film that grows is crowded and rough. Energies are electronic, with no zero-point energy unless they say so. The slab is Al66Zr18, with its lowest 48 atoms held, in a cell of 1.47 nm² by 25 Å, with a dipole correction. Its k-mesh is 2×2 shifted for structures and 3×3 shifted for energies, which are extrapolated from a Gaussian smearing of 0.2 eV. Each energy had a search for lower electronic states. rev-vdW-DF2's also tested for a magnet, and the other methods have spin only where it found one. Wavenumbers are with the slab held still, so by the reduced mass the stretch of a bond to one of its atoms is too low, by up to about half where that atom is much the lighter. Reactants and products are each at their lowest found, and apart, from runs that aren't among those timed here. Free molecules and solids were relaxed in rev-vdW-DF2 too, in cells and meshes of their own, and each method has one cutoff for them and the slab. Atoms count as bonded within 1.22 times the sum of their covalent radii plus 0.1 Å, and hollows of different stacking aren't told apart.", "search": "The learned potential PET-MAD began 18 scans and 40 guesses with the bonds half made, and refined the lowest, which it also tried at 24 other places. Another learned potential climbed from 32 copies of the lowest tops. DFT tried 4 of the lowest paths, and a lower one may exist. Moves between sites and conformers are taken to be faster than the step. One calculator jumped between all these structures, which is the likely cause of any warning on its trajectory's energy.", "known_errors": ["Against 15 barriers of small molecules on Ru, Rh, Ir and NiAl, derived from measurements (three are those of functionals that match molecular beams, one of them RPBE), the mean absolute error was 0.41 eV (46% of the mean size) in rev-vdW-DF2, 0.50 (55%) in r²SCAN+rVV10, 0.35 (39%) in optB88-vdW and 0.16 (18%) in RPBE. On average rev-vdW-DF2 put the 7 from the gas 0.56 eV (77%) too low, the 5 splittings on the surface 0.29 eV (31%) too low and the 3 recombinations 0.28 eV (22%) too high. In rev-vdW-DF2, 29 differences between them of over 0.2 eV (0.87 on average) were 58% off, and 86% had the right sign. So rev-vdW-DF2 missed our pass mark (0.2 eV and 25%, with differences under 50% off and 85% right in sign). RPBE met it. Trends between faces are barely tested. No measured case had a halogen, a precursor or a large ligand, or was on Mo or a silicide.", "A random 162 steps were searched again on PET-MAD alone, about three times as hard and from another seed. In rev-vdW-DF2 its top was over 0.1 eV lower (about 14% of a typical barrier) in 24, and that much higher in 11. Only 10 of the lower ones were converged saddles that lead to the products, and those were at most 0.5 eV lower.", "As a test of the program alone, VASP made r²SCAN+rVV10 single points on the same structures for 1099 steps of smaller fragments without spin. Its barriers differed from our DFT code's by a mean 0.004 eV (0.6% of their mean size), and by at most 0.03."], "outcome": "The top is a saddle that was converged on DFT's forces, with a negative curvature along its mode. DFT relaxations from its two sides gave the structures before and after it. Those could stop at 0.05 eV/Å, so either may be a shelf and no true minimum.", "top_above_the_reactants_eV": {"rev-vdW-DF2": 1.24, "r²SCAN+rVV10": 1.24, "optB88-vdW": 1.29, "RPBE": 1.3, "range": "0.06 eV, 5% of their mean size (0.05 eV without RPBE)"}, "top_above_the_free_molecule_eV": {"rev-vdW-DF2": 0.3, "r²SCAN+rVV10": 0.28, "optB88-vdW": 0.29, "RPBE": 0.96, "range": "0.68 eV, 149% of their mean size (0.02 eV without RPBE)", "signs": "agree"}, "reaction_energy_eV": {"rev-vdW-DF2": 0.1, "r²SCAN+rVV10": 0.01, "optB88-vdW": 0.14, "RPBE": 0.12, "range": "0.13 eV, of values near zero (0.13 eV without RPBE)", "signs": "too near zero to tell"}, "rates": {"about": "By transition-state theory, at kT/h over the highest in free energy of the top and the two sides, with no tunnelling, diffusion or count of equivalent paths. Where two fragments meet, a constant is per site, and is to be multiplied by both coverages. The adsorbate's atoms vibrate harmonically on a rigid slab, with imaginary modes and those under 50 cm⁻¹ raised to that, which understates the entropy of what is loosely bound.", "°C": [200, 300, 400], "forward": {"rev-vdW-DF2_zero_point_change_to_the_top_eV": -0.17, "rev-vdW-DF2_prefactor_over_the_top_at_300_°C_per_s": "6.3e+12", "log10_rate_constant_per_s": {"rev-vdW-DF2": [1.4, 3.4, 4.9], "r²SCAN+rVV10": [1.3, 3.4, 4.8], "optB88-vdW": [0.8, 3.0, 4.5], "RPBE": [0.7, 2.9, 4.4], "range": [0.7, 0.5, 0.5], "range_without_RPBE": [0.6, 0.4, 0.4]}}, "backward": {"rev-vdW-DF2_zero_point_change_to_the_top_eV": -0.04, "rev-vdW-DF2_prefactor_over_the_top_at_300_°C_per_s": "2.9e+12", "log10_rate_constant_per_s": {"rev-vdW-DF2": [0.8, 2.8, 4.3], "r²SCAN+rVV10": [-0.2, 2.0, 3.6], "optB88-vdW": [0.7, 2.8, 4.2], "RPBE": [0.3, 2.5, 4.0], "range": [1.0, 0.8, 0.7], "range_without_RPBE": [1.0, 0.8, 0.7]}}, "from_the_gas": {"about": "Of an ideal gas that is trapped at every collision, and then either leaves or takes this step, on 15 sites a nm².", "collisions_per_site_and_s_at_10_Pa": [12000.0, 11000.0, 10000.0], "log10_chance_per_collision": {"rev-vdW-DF2": [-6.4, -6.0, -5.7], "r²SCAN+rVV10": [-6.3, -5.9, -5.6], "optB88-vdW": [-6.3, -5.9, -5.6], "RPBE": [-13.5, -11.9, -10.7], "range": [7.2, 6.0, 5.1], "range_without_RPBE": [0.1, 0.1, 0.1]}}}, "in_rev-vdW-DF2": {"apart": {"CH3CHCH2*": "C to 1 Al (×2)", "CH3CHCH*": "C to 2 Al; C to 1 Al", "H*": "H to 2 Al"}, "along_the_path": {"before": {"eV_against_the_top_on_the_structures_mesh": -0.86, "parting_C1–H2_Å": 1.13, "bonded": "C to 1 Al and 1 Zr; H to 1 Zr; C to 1 Al"}, "top": {"eV_against_the_top_on_the_structures_mesh": 0.0, "parting_C1–H2_Å": 1.55, "bonded": "C to 2 Al; H to 1 Zr; C to 1 Al"}, "after": {"eV_against_the_top_on_the_structures_mesh": -0.46, "parting_C1–H2_Å": 2.51, "bonded": "C to 1 Al; H to 1 Al and 1 Zr"}}, "at_the_top": {"bonds_to_the_slab_Å": {"C1–Al(s)": [2.01, 2.47], "H2–Zr(s)": [2.06], "C4–Al(s)": [2.12]}, "own_bonds_Å": {"C1–H3": 1.1, "C1–C4": 1.44, "C4–H5": 1.1, "C4–C6": 1.52, "C6–H7": 1.1, "C6–H8": 1.1, "C6–H9": 1.1}, "bader_charge_e": -1.48, "bader_charges_e": {"C1": -0.66, "H2": -0.43, "H3": 0.03, "C4": -0.45, "H5": 0.02, "C6": 0.03, "H7": -0.01, "H8": -0.01, "H9": -0.01}, "work_function_eV": {"clean": 4.21, "with_it": 4.08}, "d_band_centre_of_the_bonded_atoms_when_clean_eV": 1.24, "largest_move_of_a_slab_atom_Å": 0.19, "wavenumbers_cm-1": "653i 78 130 175 210 234 293 431 568 573 766 914 971 993 1011 1107 1165 1259 1345 1357 1433 1445 2914 2945 2967 2980 2998", "structure_Å": "C1 0.00 0.00 1.69; H2 0.90 -0.28 0.46; H3 0.51 -0.82 2.22; C4 0.29 1.33 2.14; H5 -0.58 2.01 2.16; C6 1.33 1.57 3.22; H7 0.98 1.21 4.20; H8 1.56 2.64 3.32; H9 2.27 1.04 2.99; Al(s) 0.85 1.73 0.13; Al(s) -1.23 -0.41 0.15; Zr(s) 1.36 -0.83 -1.47"}}, "notes": ["No barrier was sought between the gas and its adsorbed state."], "run_times": ["a search for a fragment's poses with the learned potential PET-MAD (93 atoms): 686 s on 16 vCPUs (Intel Xeon).", "a search for a step's saddles with the learned potential PET-MAD (93 atoms): 490 s on 16 vCPUs (AMD EPYC).", "rev-vdW-DF2 search for a saddle and its ends in our DFT code, with the learned potential PET-MAD choosing the steps, 2 runs (93 atoms): 624 to 651 s each on 16 vCPUs (AMD EPYC, Intel Xeon).", "rev-vdW-DF2 relaxation of a slab in our DFT code (84 atoms): 34 s on 16 vCPUs (Intel Xeon).", "rev-vdW-DF2 single point on a slab in our DFT code, with a search for lower electronic states, 3 runs (84 to 93 atoms): 63 to 297 s each on 16 vCPUs (AMD EPYC, Intel Xeon).", "r²SCAN+rVV10 single point on a slab in our DFT code, with a search for lower electronic states, 2 runs (84 to 93 atoms): 99 to 121 s each on 16 vCPUs (AMD EPYC).", "optB88-vdW single point on a slab in our DFT code, with a search for lower electronic states, 2 runs (84 to 93 atoms): 56 to 67 s each on 16 vCPUs (AMD EPYC).", "RPBE single point on a slab in our DFT code, with a search for lower electronic states, 2 runs (84 to 93 atoms): 30 to 31 s each on 16 vCPUs (AMD EPYC).", "searches for saddles and their ends with a learned potential, and not DFT (93 atoms): 33 s on one shared H100.", "rev-vdW-DF2 force constants of an adsorbate by finite differences in our DFT code, 2 runs (93 atoms): 484 to 769 s each on 16 vCPUs (AMD EPYC, Intel Xeon)."]}